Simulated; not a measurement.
{"step": "SiIN(C(CH3)(NCH3))(CH3)* → Me-amd* + SiI*", "abbreviations": {"Me-amd": "N,N'-dimethylacetamidinate, C4H9N2"}, "face": "CsCl-type RuSi(110)", "about": "Part of a network of reactions for the thermal atomic layer deposition of RuSi on itself. The slab was cut from the crystal at rev-vdW-DF2's lattice (a = 2.931 Å), and is 6.3 Å thick, with its lowest 50% of atoms held and Ru and Si outermost. In rev-vdW-DF2 it had the lowest surface energy of 8 endings of 5 low-index faces that aren't polar, each in its smallest cell, at chemical potentials midway between those of the film's equilibria with its two neighbouring solids. In rev-vdW-DF2's tests of this slab with Cl, CO and an adatom, a finer k-mesh than the energies' moved an energy of adsorption by up to 0.03 eV (1.5%), a wider cell (where the site was the same) by 0.02 eV (1.1%), and more held layers by 0.04 eV (2.2%), where the percentages are of those energies' mean size. The film is taken to be this form of the crystal, though it may grow in another, or be amorphous.", "method": "Plane-wave PAW DFT in our DFT code. rev-vdW-DF2 made the structures and vibrations, from starts that learned potentials proposed, and r²SCAN+rVV10, optB88-vdW and RPBE are single points on those structures. optB88-vdW is close kin to rev-vdW-DF2, so their agreement shows little, and RPBE has no dispersion, so it binds large fragments too weakly. A star marks what is adsorbed. Each fragment is alone in its cell on a clean face, where a film that grows is crowded and rough. Energies are electronic, with no zero-point energy unless they say so. The slab is Ru32Si32, with its lowest 32 atoms held, in a cell of 0.97 nm² by 25 Å, with a dipole correction. Its k-mesh is 2×2 shifted for structures and 3×3 for energies, which are extrapolated from a Gaussian smearing of 0.2 eV. Each energy had a search for lower electronic states. rev-vdW-DF2's also tested for a magnet, and the other methods have spin only where it found one. Wavenumbers are with the slab held still, so by the reduced mass the stretch of a bond to one of its atoms is too low, by up to about half where that atom is much the lighter. Reactants and products are each at their lowest found, and apart, from runs that aren't among those timed here. Atoms count as bonded within 1.22 times the sum of their covalent radii plus 0.1 Å, and hollows of different stacking aren't told apart.", "search": "The learned potential PET-MAD began 18 scans and 40 guesses with the bonds half made, and refined the lowest, which it also tried at 24 other places. Another learned potential climbed from 32 copies of the lowest tops. DFT tried 2 of the lowest paths, and a lower one may exist. Moves between sites and conformers are taken to be faster than the step. One calculator jumped between all these structures, which is the likely cause of any warning on its trajectory's energy.", "known_errors": ["Against 15 barriers of small molecules on Ru, Rh, Ir and NiAl, derived from measurements (three are those of functionals that match molecular beams, one of them RPBE), the mean absolute error was 0.41 eV (46% of the mean size) in rev-vdW-DF2, 0.50 (55%) in r²SCAN+rVV10, 0.35 (39%) in optB88-vdW and 0.16 (18%) in RPBE. On average rev-vdW-DF2 put the 7 from the gas 0.56 eV (77%) too low, the 5 splittings on the surface 0.29 eV (31%) too low and the 3 recombinations 0.28 eV (22%) too high. In rev-vdW-DF2, 29 differences between them of over 0.2 eV (0.87 on average) were 58% off, and 86% had the right sign. So rev-vdW-DF2 missed our pass mark (0.2 eV and 25%, with differences under 50% off and 85% right in sign). RPBE met it. Trends between faces are barely tested. No measured case had a halogen, a precursor or a large ligand, or was on Mo or a silicide.", "A random 162 steps were searched again on PET-MAD alone, about three times as hard and from another seed. In rev-vdW-DF2 its top was over 0.1 eV lower (about 14% of a typical barrier) in 24, and that much higher in 11. Only 10 of the lower ones were converged saddles that lead to the products, and those were at most 0.5 eV lower.", "As a test of the program alone, VASP made r²SCAN+rVV10 single points on the same structures for 1099 steps of smaller fragments without spin. Its barriers differed from our DFT code's by a mean 0.004 eV (0.6% of their mean size), and by at most 0.03."], "outcome": "The top is a saddle that was converged on DFT's forces, with a negative curvature along its mode. DFT relaxations from its two sides gave the structures before and after it. Those could stop at 0.05 eV/Å, so either may be a shelf and no true minimum.", "top_above_the_reactants_eV": {"rev-vdW-DF2": 0.45, "r²SCAN+rVV10": 0.47, "optB88-vdW": 0.52, "RPBE": 0.61, "range": "0.16 eV, 31% of their mean size (0.07 eV without RPBE)"}, "reaction_energy_eV": {"rev-vdW-DF2": 0.28, "r²SCAN+rVV10": 0.24, "optB88-vdW": 0.49, "RPBE": 0.32, "range": "0.25 eV, 75% of their mean size (0.25 eV without RPBE)", "signs": "agree"}, "rates": {"about": "By transition-state theory, at kT/h over the highest in free energy of the top and the two sides, with no tunnelling, diffusion or count of equivalent paths. Where two fragments meet, a constant is per site, and is to be multiplied by both coverages. The adsorbate's atoms vibrate harmonically on a rigid slab, with imaginary modes and those under 50 cm⁻¹ raised to that, which understates the entropy of what is loosely bound.", "°C": [200, 300, 400], "forward": {"rev-vdW-DF2_zero_point_change_to_the_top_eV": -0.02, "rev-vdW-DF2_prefactor_over_the_top_at_300_°C_per_s": "1.9e+12", "log10_rate_constant_per_s": {"rev-vdW-DF2": [7.7, 8.5, 9.1], "r²SCAN+rVV10": [7.5, 8.3, 8.9], "optB88-vdW": [7.0, 7.9, 8.6], "RPBE": [6.0, 7.1, 7.9], "range": [1.7, 1.4, 1.2], "range_without_RPBE": [0.7, 0.6, 0.5]}}, "backward": {"rev-vdW-DF2_zero_point_change_to_the_top_eV": 0.0, "rev-vdW-DF2_prefactor_over_the_top_at_300_°C_per_s": "1.6e+12", "log10_rate_constant_per_s": {"rev-vdW-DF2": [10.3, 10.7, 10.9], "r²SCAN+rVV10": [9.7, 10.1, 10.4], "optB88-vdW": [11.8, 11.9, 12.0], "RPBE": [9.1, 9.6, 10.0], "range": [2.7, 2.3, 2.0], "range_without_RPBE": [2.1, 1.8, 1.6]}}}, "in_rev-vdW-DF2": {"apart": {"SiIN(C(CH3)(NCH3))(CH3)*": "N to 1 Si; Si to 2 Ru and 1 Si", "Me-amd*": "N to 1 Ru (×2)", "SiI*": "Si to 2 Ru and 2 Si"}, "along_the_path": {"before": {"eV_against_the_top_on_the_structures_mesh": -0.29, "parting_N11–Si16_Å": 1.91, "bonded": "N to 1 Ru; N to 1 Si; Si to 2 Ru and 1 Si"}, "top": {"eV_against_the_top_on_the_structures_mesh": 0.0, "parting_N11–Si16_Å": 2.79, "bonded": "N to 1 Ru; N to 1 Si; Si to 2 Ru and 2 Si"}, "after": {"eV_against_the_top_on_the_structures_mesh": -0.04, "parting_N11–Si16_Å": 3.16, "bonded": "N to 1 Ru; N to 1 Si; Si to 2 Ru and 2 Si"}}, "at_the_top": {"bonds_to_the_slab_Å": {"N5–Ru(s)": [2.17], "N11–Si(s)": [1.86], "Si16–Ru(s)": [2.3, 2.33], "Si16–Si(s)": [2.62, 2.77]}, "own_bonds_Å": {"C1–N5": 1.46, "N5–C6": 1.31, "C6–C7": 1.51, "C6–N11": 1.37, "N11–C12": 1.47, "Si16–I17": 2.52}, "bader_charge_e": -0.32, "bader_charges_e": {"C1": 0.32, "N5": -1.1, "C6": 1.0, "C7": 0.02, "N11": -1.38, "C12": 0.3, "Si16": 0.75, "I17": -0.44}, "work_function_eV": {"clean": 5.14, "with_it": 4.01}, "d_band_centre_of_the_bonded_atoms_when_clean_eV": -1.33, "largest_move_of_a_slab_atom_Å": 0.59, "wavenumbers_cm-1": "18 31 31 70 93 109 125 136 150 159 183 214 250 262 281 327 395 447 464 541 570 628 808 951 1002 1019 1074 1091 1098 1115 1140 1308 1352 1372 1404 1408 1421 1425 1440 1441 1475 1530 2875 2926 2958 2959 3002 3021 3022 3037 3070", "structure_Å": "C1 0.00 0.00 2.82; H2 -0.25 -1.01 2.45; H3 -0.83 0.66 2.53; H4 0.04 -0.02 3.92; N5 1.23 0.48 2.20; C6 2.29 0.67 2.95; C7 2.28 0.42 4.44; H8 1.72 1.20 4.98; H9 1.82 -0.55 4.66; H10 3.30 0.39 4.83; N11 3.48 1.06 2.38; C12 4.30 2.03 3.14; H13 4.55 1.66 4.14; H14 3.78 3.00 3.22; H15 5.24 2.18 2.60; Si16 5.53 -0.71 1.72; I17 6.25 -1.13 4.09; Ru(s) 1.19 0.66 0.03; Si(s) 3.64 0.94 0.53; Si(s) 7.11 -1.78 -0.08; Ru(s) 6.10 0.71 -0.04; Ru(s) 4.46 -1.68 -0.07"}}, "doubts": ["Some of these results are doubtful; see the notes after them."], "notes_on_the_results": {"doubts": ["On a rigid slab the saddle has no imaginary mode, so its lowest one is left out of the rates."]}, "run_times": ["a search for a fragment's poses with the learned potential PET-MAD (81 atoms): 778 s on 16 vCPUs (AMD EPYC).", "a search for a step's saddles with the learned potential PET-MAD (81 atoms): 1,032 s on 16 vCPUs (Intel Xeon).", "rev-vdW-DF2 search for a saddle and its ends in our DFT code, with the learned potential PET-MAD choosing the steps (81 atoms): 539 s on 16 vCPUs (Intel Xeon).", "rev-vdW-DF2 relaxation of a slab in our DFT code (64 atoms): 22 s on 16 vCPUs (AMD EPYC).", "rev-vdW-DF2 single point on a slab in our DFT code, with a search for lower electronic states, 3 runs (64 to 81 atoms): 13 to 599 s each on 16 vCPUs (AMD EPYC, Intel Xeon).", "r²SCAN+rVV10 single point on a slab in our DFT code, with a search for lower electronic states, 2 runs (64 to 81 atoms): 79 to 399 s each on 16 vCPUs (AMD EPYC, Intel Xeon).", "optB88-vdW single point on a slab in our DFT code, with a search for lower electronic states, 2 runs (64 to 81 atoms): 22 to 51 s each on 16 vCPUs (AMD EPYC).", "RPBE single point on a slab in our DFT code, with a search for lower electronic states, 2 runs (64 to 81 atoms): 19 to 51 s each on 16 vCPUs (AMD EPYC).", "searches for saddles and their ends with a learned potential, and not DFT (81 atoms): 17 s on one shared H100.", "rev-vdW-DF2 force constants of an adsorbate by finite differences in our DFT code, 3 runs (81 atoms): 401 to 1,066 s each on 16 vCPUs (AMD EPYC, Intel Xeon)."]}